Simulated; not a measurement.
{"formula": "LiHgI", "space_group": "Cmcm", "property": "band gap", "method": {"name": "HSE06, without phonons or spin–orbit coupling, but for the values that name the coupling", "program": "dft", "known_error": "In our tests on 150 semiconductors to which it gave 1 to 4 eV, HSE06 missed the measured gap by 0.3 eV on average, and was up to about 1 eV too narrow in ionic ones."}, "notes": ["HSE06's band edges were sought on its k-mesh, at points where the ground state's bands lie at or near their edges, and where its own levels pointed to a narrower gap. So a place that symmetry doesn't fix is usually taken from those bands, and is only rough.", "The change that spin–orbit coupling makes to the gap is from HSE06 made self-consistent with it.", "In our tests on 16 gaps under 4 eV, HSE06 with the coupling was 0.2 eV narrower than measured on average, and it can be 1 eV narrower in an ionic crystal.", "Coordinates of k are in the reciprocal axes of the conventional cell."], "caution": "The crystal's structure or ground state is in some doubt; see the notes after the results.", "values": {"band_gap_eV": 1.75, "gap_type": "direct", "valence_top_at": "near k = (0.5, 0, 0)", "conduction_bottom_at": "near k = (0.5, 0, 0)", "least_direct_gap_eV": 1.75, "band_gap_with_spin_orbit_eV": 1.7, "least_direct_gap_with_spin_orbit_eV": 1.7}, "structure": {"cell": {"a": 4.238, "b": 17.231, "c": 5.69}, "sites": [["Li", "4c", 0, 0.2155, 0.25], ["Hg", "4c", 0, 0.0363, 0.25], ["I", "4c", 0, 0.8174, 0.25]], "relaxed_in": "r²SCAN+rVV10", "starting_structure": "a calculated one from the Alexandria database"}, "ground_state": {"method": "r²SCAN+rVV10", "program": "dft", "energy_above_hull_meV_per_atom": 178, "band_gap_eV": 1.46, "band_gap_with_spin_orbit_eV": 1.4, "magnetic_order": "none"}, "notes_on_the_results": {"notes": ["The remaining notes are on the crystal's structure and ground state.", "The crystal's relaxation moved far from the starting structure.", "The crystal's strongest bonds, judged by their lengths, formed layers before its relaxation, and now form a three-dimensional network."]}, "run_times": {"this_property": ["HSE06 single point with band energies, 2 runs (6 atoms, bands at 2 k-points): 16 s (36 k-points) and 18 s (100 k-points) on 16 vCPUs (Intel Xeon).", "HSE06+SOC single point with band energies (6 atoms, 36 k-points, bands at 2 k-points): 3.0 min on 16 vCPUs (Intel Xeon).", "Together these used 58 vCPU-minutes."]}}